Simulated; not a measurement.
{"formula": "Y4MnZn", "space_group": "P-1", "property": "electric field gradients and quadrupole couplings", "method": {"name": "r²SCAN", "program": "dft", "known_error": "In our tests on 74 crystals, none a known magnet or with a U, 83 quadrupole couplings lay typically 10% from the measured ones, but small ones can be far off, and in four salts with nearly degenerate d orbitals Fe's Mössbauer splittings were mostly 1.6 to 3 times too large."}, "notes": ["The gradients are for atoms at rest. Vzz is the tensor's principal value of largest size. A coupling is the size of eQVzz/h, for the isotope's tabulated quadrupole moment Q (Stone, IAEA, INDC(NDS)-0833, 2021). A site's number counts its element's sites in the structure's order.", "The gradients are those of the magnetic state, whose order, uneven filling of the orbitals or slight distortion can give a site a gradient or an asymmetry that the structure's symmetry forbids. Where it makes a site's atoms differ, the largest is given. An NQR line leaves out the hyperfine field of that order, which would split it.", "The remaining notes are on the crystal's structure and ground state.", "The crystal's structure is within 0.1 Å of space group C2/m.", "r²SCAN can give a metal moments that are too large, or that the real one lacks, and can choose the wrong order."], "caution": "Some of these results are doubtful; see the notes after them.", "values": {"sites": {"Y1": {"Vzz_1e21_V_per_m2": 6.52, "asymmetry": 0.74}, "Y2": {"Vzz_1e21_V_per_m2": 3.35, "asymmetry": 0.83}, "Y3": {"Vzz_1e21_V_per_m2": -4.71, "asymmetry": 0.59}, "Y4": {"Vzz_1e21_V_per_m2": -3.08, "asymmetry": 0.5}, "Mn": {"Vzz_1e21_V_per_m2": -0.64, "asymmetry": 0.59, "Vzz_axis": "towards a neighbouring Mn", "isotope": "55Mn", "quadrupole_coupling_size_MHz": 5.07, "highest_NQR_line_MHz": 1.44}, "Zn": {"Vzz_1e21_V_per_m2": -2.33, "asymmetry": 0.17, "isotope": "67Zn", "quadrupole_coupling_size_MHz": 6.88, "highest_NQR_line_MHz": 2.05}}}, "structure": {"cell": {"a": 5.381, "b": 8.091, "c": 8.574, "alpha": 114.01, "beta": 108.02, "gamma": 90.14}, "sites": [["Y", "2i", 0.0523, 0.2302, 0.1089], ["Y", "2i", 0.1728, 0.7508, 0.3505], ["Y", "2i", 0.3278, 0.5345, 0.6523], ["Y", "2i", 0.4029, 0.0675, 0.8027], ["Mn", "2i", 0.2573, 0.5007, 0.9998], ["Zn", "2i", 0.2088, 0.1361, 0.4145]], "relaxed_in": "r²SCAN", "starting_structure": "a guess, made by putting other elements into a known structure and scaling its cell"}, "ground_state": {"method": "r²SCAN", "program": "dft", "energy_above_hull_meV_per_atom": 87, "magnetic_order": "antiferromagnetic"}, "notes_on_the_results": {"notes": ["By Löwdin's projections, Mn's d orbitals hold 5.54 electrons, and dxy + dx²−y² − (dxz + dyz)/2 − dz² is +0.04, with z along the axis of Vzz. These counts move charge from anions to cations, so they compare only between sites with like neighbours, and to about 0.03 electron. A positive imbalance makes Vzz more positive, but uneven p orbitals, which aren't counted, often outweigh it.", "At Y1, Y2, Y3, Y4 and Zn, a coarser mesh of k-points may change the gradient by up to a quarter, or by 0.04 × 10²¹ V/m² where it is small.", "Where the asymmetry is near 1, Vzz's sign and axis say little.", "The remaining notes are on the crystal's structure and ground state.", "The crystal's relaxation began in space group C2/c with 12 atoms in the primitive cell, and didn't keep that symmetry."]}, "run_times": {"this_property": ["r²SCAN single point with electric field gradients, 2 runs (24 atoms, spin-polarised): 2.3 min (144 k-points) and 7.5 min (280 k-points) on 16 vCPUs (AMD EPYC).", "r²SCAN single point (24 atoms, 144 k-points, spin-polarised): 3.5 min on 16 vCPUs (AMD EPYC).", "Together these used 3.5 vCPU-hours."]}}